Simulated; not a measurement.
{"formula": "Ca3UO6", "space_group": "P2_1/c", "property": "spin–orbit splittings at the band edges", "method": {"name": "r²SCAN with spin–orbit coupling", "program": "dft", "known_error": "In our tests on 11 semiconductors with no atom heavier than tellurium, r²SCAN's split-off energies were typically 5% under the measured ones (in Carrier and Wei, arXiv:cond-mat/0403409), while its gaps are usually too narrow, and its spin splittings have had only one test against measurement (Sakano et al., arXiv:1205.3005)."}, "notes": ["The bands, and so the gap, were made self-consistent with spin–orbit coupling, with no atom moved.", "The crystal has an inversion, which with time reversal keeps every level twofold, so no band's spins are split.", "Coordinates of k are in the reciprocal axes of the conventional cell.", "The remaining notes are on the crystal's structure and ground state.", "A real form can lie above another if it is made at high pressure or temperature. DFT can also misrank two forms, as r²SCAN puts rutile above anatase, and hcp Co above bcc.", "Where empty 5f levels set the gap, that in r²SCAN can be far narrower than a hybrid functional's, and we haven't tested it against measurement.", "With spin–orbit coupling a gap in r²SCAN is usually too narrow, so it needn't be nearer the real one than the gap without."], "caution": "The crystal's structure or ground state is in some doubt; see the notes after the results.", "structure": {"cell": {"a": 5.713, "b": 5.953, "c": 10.013, "beta": 123.96}, "sites": [["Ca", "2a", 0, 0, 0], ["Ca", "4e", 0.2238, 0.0541, 0.7409], ["U", "2d", 0.5, 0, 0.5], ["O", "4e", 0.1484, 0.1789, 0.4442], ["O", "4e", 0.2392, 0.7147, 0.4169], ["O", "4e", 0.3983, 0.0706, 0.2678]], "relaxed_in": "r²SCAN", "starting_structure": "a calculated one from the Materials Project"}, "values": {"r²SCAN_gap_without_the_coupling_eV": 2.4, "r²SCAN_gap_with_the_coupling_eV": 2.14, "valence_top_at": "Γ", "conduction_bottom_at": "zone-boundary point k = (0.5, 0, 0)", "valence_spin_splitting_meV": 0, "valence_spin_splitting_coefficient_α_eV_Å": 0, "conduction_spin_splitting_meV": 0, "conduction_spin_splitting_coefficient_α_eV_Å": 0}, "ground_state": {"method": "r²SCAN", "program": "dft", "energy_above_hull_meV_per_atom": 25, "magnetic_order": "none"}, "notes_on_the_results": {"notes": ["Without the coupling, neither edge is a threefold level that lies clear of the other bands, so no split-off energy is given.", "The remaining notes are on the crystal's structure and ground state.", "The crystal's relaxation began in space group P2_1 with 20 atoms in the primitive cell, and ended within 0.03 Å of the higher symmetry of space group P2_1/c.", "The crystal lies 25 meV per atom above another structure of this formula, one from the Materials Project in space group R-3."]}, "run_times": {"this_property": ["r²SCAN+SOC single point with band energies (20 atoms, 36 k-points, with a search for the band edges over many further k-points): 20 s on 16 vCPUs (AMD EPYC)."]}}